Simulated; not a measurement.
{"material": "amorphous Si₆₇B₂₁Zr₁₂ oxynitride with 9% N", "family": "silicate glasses and oxynitrides", "design": {"base": "Si", "second": "B", "second_percent": 21, "third": "Zr", "third_percent": 12, "fourth": null, "fourth_percent": 0, "nitrogen": 9}, "nominal_atomic_percent": {"B": 7.46, "N": 5.8, "O": 58.65, "Si": 23.81, "Zr": 4.27}, "method": "One cell of this glass, which learned potentials quenched from the melt and DFT then relaxed. One cell's values scatter about the glass's. Springs kept the hot anions from pairing. So fast a quench leaves more disorder than a real glass has, and the composition may really crystallise or unmix. VASP then calculated the cells in r²SCAN+rVV10 at one k-point, without spin. A cell counts as relaxed if no force is over 0.15 eV/Å. A learned potential proposes how the ions follow a strain or a field, and directions in which it slides are pinned. That can leave one cell's modulus a fifth too high. The moduli are Voigt's averages, an upper bound. Neighbours are counted within 1.32 times the cation's usual distance to its three nearest anions, and their means are over the cations. The mean bond length averages each kind of bond's median. The formation energy is from the elements' crystals and molecules, whose runs had their own cutoff and k-meshes, with no correction. The electrons' responses are plain r²SCAN's. The spectrum is of independent electrons on a finer mesh, with the empty bands raised by HSE06's shift. Tauc's line is fitted where α is 30,000 to 200,000 per cm, and no gap is given where it ends well below the cells' lowest transitions. The index is at 633 nm, from ε∞ in a finite field, with that spectrum's dispersion.", "check_against_measurements": {"summary": "Against measurements on dense films and bulk glasses of oxides and oxynitrides, this method's mean error, and its root-mean-square error in a change, were: density 1% low and 5% (45 cases); Young's modulus 18% low and 21% (29 cases); index 1% high and 3% (34 cases); dielectric constant κ 3% low and 37% (76 cases); Tauc gap 13% low and 23% (31 cases, and 1 with no value). Over amorphous materials of all sorts, they were 1% high and 2% for 50 bond lengths, and 1% high and 13% for 53 coordination numbers. No formation energy or thermal conductivity was compared.", "properties": {"density": {"bar": "met", "least_change_taken_as_resolved": "12%"}, "Young's modulus": {"bar": "missed, with an error in a change of 21% (23% among films), against a bar of 11% and 64% for predicting no change", "least_change_taken_as_resolved": "26%"}, "refractive index": {"bar": "missed, with an error in a change of 4.1% among films, against a bar of 3.5% and 19% for predicting no change", "least_change_taken_as_resolved": "7%"}, "dielectric constant κ": {"bar": "missed, with an error in a change of 37% (45% among films), against a bar of 15% and 90% for predicting no change", "least_change_taken_as_resolved": "57%"}, "Tauc gap": {"bar": "missed, with an error in a change of 23%, against a bar of 9% and 39% for predicting no change", "least_change_taken_as_resolved": "26%"}, "mean bond length": {"bar": "missed, with an error in a change of 2.7% among films, against a bar of 2% and 22% for predicting no change", "least_change_taken_as_resolved": "4%"}, "mean coordination number": {"bar": "missed, with an error in a change of 13% (15% among films), against a bar of 10% and 69% for predicting no change", "least_change_taken_as_resolved": "17%"}}}, "caution": "Some of these results are doubtful; see the notes after them.", "atoms_in_the_cell": {"B": 8, "N": 6, "O": 59, "Si": 24, "Zr": 4}, "density_g_per_cm3": 2.493, "youngs_modulus_gpa": 65.038, "mean_coordination": 3.944, "mean_bond_length_angstrom": 1.658, "formation_energy_ev_per_atom": -2.714, "static_dielectric_constant": 4.81, "refractive_index": 1.573, "tauc_gap_ev": 6.205, "bulk_modulus_gpa": 40.278, "shear_modulus_gpa": 26.419, "electronic_dielectric_constant": 2.434, "hse06_gap_between_levels_at_gamma_ev": 3.792, "failures": [], "structure_from_the_learned_potential": {"cubic_cell_side_angstrom": 11.344, "positions_angstrom": {"B": [[7.716, 10.877, 9.204], [2.282, 6.576, 3.601], [9.393, 4.915, 9.095], [2.396, 1.443, 1.537], [1.288, 7.172, 7.994], [5.506, 10.096, 10.08], [11.191, 9.868, 2.692], [11.099, 6.162, 6.1]], "N": [[1.783, 4.3, 10.141], [10.072, 9.317, 2.14], [8.989, 4.625, 4.346], [6.267, 4.018, 3.308], [2.303, 6.03, 2.255], [8.158, 1.989, 3.608]], "O": [[6.393, 2.445, 1.313], [4.234, 9.952, 9.739], [6.001, 4.919, 0.714], [10.257, 6.795, 5.21], [11.029, 4.792, 6.225], [7.844, 9.056, 6.521], [7.484, 8.767, 1.445], [8.643, 3.898, 1.75], [10.423, 9.505, 6.755], [3.007, 10.399, 4.381], [2.609, 8.404, 0.881], [0.456, 9.475, 3.88], [4.866, 2.174, 7.838], [7.994, 0.507, 10.14], [4.201, 4.642, 8.91], [3.777, 2.426, 10.184], [5.625, 8.858, 5.185], [8.966, 4.278, 7.913], [10.589, 1.993, 1.822], [7.517, 1.958, 7.377], [6.276, 3.19, 9.697], [7.295, 0.039, 1.9], [10.686, 0.381, 10.389], [7.557, 6.857, 5.154], [7.937, 9.152, 3.927], [2.124, 5.581, 4.556], [0.591, 6.857, 6.863], [10.972, 4.294, 0.514], [3.719, 3.282, 4.485], [8.868, 6.949, 2.898], [10.733, 0.962, 4.159], [0.977, 8.406, 8.505], [0.651, 10.958, 8.148], [1.837, 2.233, 0.563], [6.055, 2.98, 5.687], [0.459, 11.025, 2.121], [3.267, 0.459, 1.372], [9.658, 2.574, 5.868], [0.216, 3.568, 3.932], [8.685, 10.717, 8.263], [5.651, 10.186, 0.141], [9.164, 2.545, 11.056], [8.464, 5.19, 10.044], [8.81, 0.059, 5.691], [5.508, 1.412, 3.563], [1.754, 1.772, 2.798], [10.708, 5.192, 9.351], [1.704, 10.711, 10.59], [0.858, 6.526, 11.279], [2.262, 6.385, 8.508], [5.665, 0.374, 6.071], [1.345, 1.736, 9.391], [3.902, 3.617, 1.915], [9.768, 1.939, 8.566], [2.475, 7.866, 4.024], [1.633, 9.351, 6.194], [3.405, 6.269, 10.952], [5.283, 9.968, 2.62], [6.565, 10.173, 9.215]], "Si": [[6.47, 10.004, 1.55], [9.265, 1.254, 4.736], [9.966, 3.187, 1.03], [8.916, 2.731, 7.46], [2.97, 5.448, 9.619], [6.84, 1.408, 2.562], [0.371, 5.119, 10.657], [2.186, 2.675, 10.392], [6.0, 1.77, 6.761], [4.771, 3.131, 9.125], [8.705, 8.572, 2.559], [9.427, 1.257, 10.001], [8.908, 6.349, 4.397], [5.26, 2.98, 4.306], [7.989, 3.716, 3.332], [0.578, 9.538, 7.386], [0.226, 1.114, 2.77], [2.308, 6.816, 0.744], [5.447, 3.858, 1.786], [1.868, 9.25, 4.59], [8.965, 10.155, 6.772], [0.79, 0.23, 9.624], [10.449, 3.951, 4.989], [7.174, 8.447, 5.183]], "Zr": [[4.912, 10.574, 4.502], [3.263, 10.118, 0.211], [7.365, 3.937, 11.069], [2.271, 4.071, 3.284]]}}, "structure_relaxed_by_dft": {"cubic_cell_side_angstrom": 11.277, "positions_angstrom": {"B": [[7.648, 10.809, 9.143], [2.251, 6.534, 3.605], [9.347, 4.919, 9.008], [2.438, 1.478, 1.544], [1.345, 7.143, 7.955], [5.426, 10.027, 9.971], [11.083, 9.795, 2.628], [11.067, 6.112, 6.086]], "N": [[1.817, 4.297, 10.077], [9.911, 9.427, 2.055], [8.921, 4.599, 4.345], [6.22, 3.996, 3.279], [2.268, 5.979, 2.263], [8.107, 1.964, 3.572]], "O": [[6.352, 2.435, 1.284], [4.14, 9.888, 9.668], [5.941, 4.912, 0.697], [10.192, 6.751, 5.228], [10.987, 4.736, 6.203], [7.749, 8.981, 6.495], [7.388, 8.645, 1.443], [8.611, 3.891, 1.748], [10.342, 9.396, 6.729], [2.903, 10.389, 4.292], [2.592, 8.367, 0.937], [0.392, 9.299, 3.801], [4.845, 2.154, 7.801], [7.929, 0.485, 10.102], [4.264, 4.631, 8.9], [3.801, 2.416, 10.157], [5.525, 8.801, 5.13], [8.903, 4.255, 7.845], [10.548, 1.945, 1.798], [7.48, 1.899, 7.341], [6.324, 3.144, 9.644], [7.212, 0.001, 1.876], [10.624, 0.383, 10.363], [7.477, 6.805, 5.105], [7.854, 9.109, 3.906], [2.043, 5.546, 4.563], [0.644, 6.796, 6.837], [10.926, 4.264, 0.492], [3.689, 3.269, 4.49], [8.871, 6.933, 2.888], [10.69, 0.923, 4.138], [0.995, 8.368, 8.467], [0.627, 10.903, 8.107], [1.834, 2.241, 0.573], [6.048, 2.957, 5.655], [0.56, 10.924, 2.129], [3.341, 0.524, 1.37], [9.594, 2.537, 5.827], [0.182, 3.539, 3.882], [8.639, 10.642, 8.226], [5.612, 10.084, 0.1], [9.105, 2.544, 10.992], [8.415, 5.251, 9.94], [8.754, 0.026, 5.652], [5.463, 1.403, 3.531], [1.772, 1.771, 2.805], [10.667, 5.171, 9.27], [1.706, 10.676, 10.568], [0.872, 6.508, 11.205], [2.347, 6.391, 8.465], [5.617, 0.349, 6.018], [1.35, 1.743, 9.339], [3.852, 3.578, 1.899], [9.718, 1.927, 8.528], [2.496, 7.82, 4.021], [1.599, 9.318, 6.135], [3.428, 6.247, 10.929], [5.177, 9.876, 2.561], [6.475, 10.142, 9.103]], "Si": [[6.397, 9.897, 1.519], [9.21, 1.211, 4.69], [9.927, 3.159, 1.032], [8.862, 2.703, 7.415], [3.019, 5.439, 9.578], [6.792, 1.386, 2.52], [0.392, 5.102, 10.575], [2.208, 2.673, 10.337], [5.967, 1.738, 6.72], [4.806, 3.106, 9.096], [8.649, 8.548, 2.533], [9.357, 1.243, 9.959], [8.859, 6.324, 4.384], [5.228, 2.973, 4.287], [7.934, 3.698, 3.317], [0.565, 9.483, 7.345], [0.261, 1.077, 2.754], [2.308, 6.78, 0.767], [5.399, 3.829, 1.759], [1.813, 9.189, 4.529], [8.89, 10.063, 6.738], [0.787, 0.24, 9.585], [10.377, 3.917, 4.972], [7.078, 8.39, 5.147]], "Zr": [[4.819, 10.518, 4.446], [3.261, 10.078, 0.263], [7.361, 4.006, 11.004], [2.234, 4.039, 3.287]]}}, "notes_on_the_results": {"known_limit": "Over the 6 cells of amorphous Si₆₇B₂₁Zr₁₂ oxynitride with 9% N, 3 of the 45 B atoms have only two neighbours. The learned potential's fast quench often leaves such atoms, so boron's coordination here, and the properties that depend on it, needn't be a real glass's."}, "run_times": ["melt and quench on the learned potential PET-MAD-S 1.6 (with VASP's single points, to correct its pressure), 6 runs (96 to 101 atoms): 3,104 to 10,580 s each on 4 vCPUs (AMD EPYC, Intel Xeon).", "r²SCAN+rVV10 relaxation in VASP, 6 runs (96 to 101 atoms): 316 to 653 s each on 16 vCPUs (AMD EPYC, Intel Xeon).", "r²SCAN response to a field in VASP, 4 runs (96 to 101 atoms): 982 to 2,664 s each on 16 vCPUs (AMD EPYC, Intel Xeon).", "r²SCAN+rVV10 force constants in VASP, 4 runs (96 to 101 atoms): 621 to 698 s each on 16 vCPUs (AMD EPYC).", "r²SCAN+rVV10 elastic constants in VASP, 6 runs (96 to 101 atoms): 832 to 1,410 s each on 16 vCPUs (AMD EPYC, Intel Xeon).", "HSE06 levels in VASP, 4 runs (96 to 101 atoms): 186 to 265 s each on 16 vCPUs (AMD EPYC, Intel Xeon).", "r²SCAN optical spectrum in VASP, 4 runs (96 to 101 atoms): 452 to 648 s each on 16 vCPUs (AMD EPYC).", "r²SCAN response to a field in VASP (again, by damped steps, as the Born charges had missed their sum rule), 3 runs (96 to 101 atoms): 2,540 to 6,896 s each on 16 vCPUs (AMD EPYC)."]}